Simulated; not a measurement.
{"material": "amorphous Ta₅₈Ti₃₀Nb₁₂ oxide", "family": "optical oxide films and glasses", "design": {"base": "Ta", "second": "Nb", "second_percent": 12, "third": "Ti", "third_percent": 30, "fourth": null, "fourth_percent": 0}, "nominal_atomic_percent": {"Nb": 3.58, "O": 70.15, "Ta": 17.31, "Ti": 8.96}, "method": "One cell of this glass, which learned potentials quenched from the melt and DFT then relaxed. One cell's values scatter about the glass's. Springs kept the hot anions from pairing. So fast a quench leaves more disorder than a real glass has, and the composition may really crystallise or unmix. VASP then calculated the cells in r²SCAN+rVV10 at one k-point, without spin. A cell counts as relaxed if no force is over 0.15 eV/Å. A learned potential proposes how the ions follow a strain or a field, and directions in which it slides are pinned. That can leave one cell's modulus a fifth too high. The moduli are Voigt's averages, an upper bound. Neighbours are counted within 1.32 times the cation's usual distance to its three nearest anions, and their means are over the cations. The mean bond length averages each kind of bond's median. The formation energy is from the elements' crystals and molecules, whose runs had their own cutoff and k-meshes, with no correction. The electrons' responses are plain r²SCAN's. The spectrum is of independent electrons on a finer mesh, with the empty bands raised by HSE06's shift. Tauc's line is fitted where α is 30,000 to 200,000 per cm, and no gap is given where it ends well below the cells' lowest transitions. The index is at 633 nm, from ε∞ in a finite field, with that spectrum's dispersion.", "check_against_measurements": {"summary": "Against measurements on dense films and bulk glasses of oxides and oxynitrides, this method's mean error, and its root-mean-square error in a change, were: density 1% low and 5% (45 cases); Young's modulus 18% low and 21% (29 cases); index 1% high and 3% (34 cases); dielectric constant κ 3% low and 37% (76 cases); Tauc gap 13% low and 23% (31 cases, and 1 with no value). Over amorphous materials of all sorts, they were 1% high and 2% for 50 bond lengths, and 1% high and 13% for 53 coordination numbers. No formation energy or thermal conductivity was compared.", "properties": {"density": {"bar": "met", "least_change_taken_as_resolved": "12%"}, "Young's modulus": {"bar": "missed, with an error in a change of 21% (23% among films), against a bar of 11% and 64% for predicting no change", "least_change_taken_as_resolved": "26%"}, "refractive index": {"bar": "missed, with an error in a change of 4.1% among films, against a bar of 3.5% and 19% for predicting no change", "least_change_taken_as_resolved": "7%"}, "dielectric constant κ": {"bar": "missed, with an error in a change of 37% (45% among films), against a bar of 15% and 90% for predicting no change", "least_change_taken_as_resolved": "57%"}, "Tauc gap": {"bar": "missed, with an error in a change of 23%, against a bar of 9% and 39% for predicting no change", "least_change_taken_as_resolved": "26%"}, "mean bond length": {"bar": "missed, with an error in a change of 2.7% among films, against a bar of 2% and 22% for predicting no change", "least_change_taken_as_resolved": "4%"}, "mean coordination number": {"bar": "missed, with an error in a change of 13% (15% among films), against a bar of 10% and 69% for predicting no change", "least_change_taken_as_resolved": "17%"}}}, "atoms_in_the_cell": {"Nb": 3, "O": 68, "Ta": 17, "Ti": 9}, "density_g_per_cm3": 6.534, "youngs_modulus_gpa": 112.344, "mean_coordination": 5.69, "mean_bond_length_angstrom": 1.962, "formation_energy_ev_per_atom": -3.098, "static_dielectric_constant": 30.06, "refractive_index": 2.257, "tauc_gap_ev": 4.388, "bulk_modulus_gpa": 80.795, "shear_modulus_gpa": 44.291, "electronic_dielectric_constant": 4.845, "hse06_gap_between_levels_at_gamma_ev": 4.358, "failures": [], "structure_from_the_learned_potential": {"cubic_cell_side_angstrom": 10.768, "positions_angstrom": {"Nb": [[1.62, 6.673, 1.368], [2.287, 1.483, 1.856], [4.337, 7.151, 5.621]], "O": [[4.227, 8.878, 9.891], [7.178, 8.274, 5.918], [6.295, 10.385, 10.673], [3.199, 10.511, 8.37], [6.423, 7.717, 0.749], [0.71, 2.56, 2.07], [6.12, 9.777, 2.538], [8.4, 2.043, 4.682], [1.118, 5.672, 3.068], [3.256, 2.871, 7.198], [9.027, 3.457, 1.482], [5.238, 3.974, 8.652], [3.446, 7.064, 1.319], [9.44, 2.967, 6.999], [1.008, 4.995, 0.667], [2.907, 6.836, 4.558], [2.512, 0.334, 5.941], [2.798, 3.713, 9.715], [5.578, 1.281, 3.44], [6.181, 6.93, 8.856], [3.967, 0.359, 1.297], [3.389, 3.105, 1.392], [5.684, 2.576, 1.229], [0.831, 1.214, 7.816], [7.917, 1.026, 1.577], [2.115, 6.816, 9.022], [1.883, 9.57, 10.488], [8.845, 6.639, 7.125], [1.016, 9.141, 7.928], [1.079, 8.165, 2.581], [10.682, 0.838, 5.158], [1.303, 3.051, 5.323], [9.93, 7.244, 4.531], [5.008, 0.993, 6.131], [5.586, 5.787, 6.09], [1.115, 9.09, 5.226], [7.054, 10.531, 5.058], [6.576, 3.187, 6.515], [4.457, 4.893, 2.916], [3.084, 1.871, 3.527], [3.551, 8.222, 7.118], [7.02, 5.622, 2.129], [5.313, 7.295, 3.693], [6.542, 3.397, 3.642], [7.792, 7.853, 3.407], [9.524, 9.867, 6.751], [5.734, 9.755, 7.856], [1.28, 10.676, 2.169], [0.923, 6.476, 6.226], [0.533, 7.624, 0.233], [7.897, 5.326, 4.726], [8.643, 6.71, 10.412], [2.099, 1.371, 10.53], [7.877, 4.479, 8.679], [7.529, 0.999, 7.182], [9.479, 5.9, 2.101], [10.173, 0.211, 0.234], [8.057, 1.961, 9.636], [0.847, 4.186, 8.039], [9.924, 3.949, 3.901], [3.364, 5.521, 6.841], [7.837, 8.914, 8.727], [4.745, 9.1, 5.201], [4.425, 3.255, 5.03], [10.617, 2.752, 10.118], [5.07, 5.151, 0.34], [4.623, 1.594, 9.776], [9.351, 8.796, 1.43]], "Ta": [[10.173, 2.605, 5.301], [0.387, 9.484, 0.979], [4.179, 10.205, 6.743], [4.784, 4.118, 6.829], [1.314, 2.63, 9.012], [10.737, 4.319, 2.111], [7.668, 9.861, 7.029], [6.578, 1.702, 5.052], [7.938, 6.318, 8.734], [5.138, 6.293, 1.92], [4.508, 3.464, 10.421], [6.078, 8.717, 9.751], [6.062, 0.622, 1.523], [1.01, 7.395, 4.496], [0.608, 10.411, 6.579], [9.154, 1.819, 0.332], [8.295, 7.26, 1.534]], "Ti": [[1.713, 5.719, 7.61], [3.558, 0.21, 10.188], [8.377, 6.921, 5.323], [4.644, 3.05, 2.93], [7.884, 2.761, 7.896], [2.872, 2.169, 5.545], [6.414, 8.921, 4.053], [2.442, 8.588, 8.893], [7.938, 4.38, 3.191]]}}, "structure_relaxed_by_dft": {"cubic_cell_side_angstrom": 10.739, "positions_angstrom": {"Nb": [[1.616, 6.664, 1.309], [2.265, 1.462, 1.836], [4.337, 7.123, 5.637]], "O": [[4.205, 8.85, 9.858], [7.14, 8.228, 5.899], [6.296, 10.336, 10.649], [3.167, 10.493, 8.35], [6.388, 7.689, 0.758], [0.674, 2.528, 2.011], [6.122, 9.759, 2.533], [8.381, 2.047, 4.643], [1.141, 5.66, 3.04], [3.231, 2.866, 7.194], [8.99, 3.473, 1.489], [5.289, 3.896, 8.633], [3.447, 7.069, 1.31], [9.398, 2.966, 6.989], [1.014, 4.981, 0.638], [2.923, 6.802, 4.555], [2.503, 0.32, 5.921], [2.808, 3.714, 9.68], [5.545, 1.279, 3.425], [6.144, 6.88, 8.85], [3.949, 0.345, 1.298], [3.368, 3.1, 1.388], [5.66, 2.591, 1.232], [0.821, 1.199, 7.787], [7.885, 1.046, 1.578], [2.123, 6.771, 9.044], [1.89, 9.555, 10.481], [8.879, 6.633, 7.09], [0.997, 9.092, 7.921], [1.09, 8.128, 2.553], [10.662, 0.834, 5.13], [1.302, 3.074, 5.325], [9.916, 7.203, 4.499], [4.986, 1.003, 6.111], [5.599, 5.769, 6.082], [1.108, 9.052, 5.208], [7.043, 10.497, 5.049], [6.561, 3.195, 6.462], [4.438, 4.896, 2.915], [3.047, 1.887, 3.518], [3.541, 8.205, 7.123], [7.011, 5.606, 2.132], [5.299, 7.28, 3.68], [6.502, 3.387, 3.639], [7.782, 7.821, 3.409], [9.486, 9.845, 6.722], [5.723, 9.735, 7.84], [1.25, 10.645, 2.199], [0.945, 6.457, 6.213], [0.497, 7.619, 0.203], [7.905, 5.283, 4.721], [8.627, 6.693, 10.396], [2.088, 1.364, 10.499], [7.875, 4.513, 8.626], [7.497, 1.009, 7.161], [9.484, 5.897, 2.083], [10.14, 0.22, 0.223], [8.005, 1.987, 9.625], [0.828, 4.175, 8.01], [9.92, 3.938, 3.891], [3.376, 5.509, 6.84], [7.819, 8.817, 8.681], [4.733, 9.075, 5.199], [4.394, 3.267, 5.028], [10.585, 2.76, 10.079], [5.056, 5.146, 0.336], [4.637, 1.564, 9.773], [9.311, 8.792, 1.449]], "Ta": [[10.145, 2.602, 5.297], [0.363, 9.466, 0.986], [4.152, 10.184, 6.723], [4.776, 4.096, 6.821], [1.329, 2.622, 8.983], [10.723, 4.317, 2.106], [7.629, 9.84, 6.987], [6.562, 1.709, 5.034], [7.935, 6.359, 8.7], [5.131, 6.302, 1.907], [4.521, 3.45, 10.402], [6.063, 8.689, 9.709], [6.034, 0.626, 1.523], [1.025, 7.351, 4.469], [0.6, 10.374, 6.558], [9.131, 1.845, 0.336], [8.269, 7.235, 1.538]], "Ti": [[1.713, 5.697, 7.61], [3.556, 0.187, 10.15], [8.372, 6.883, 5.318], [4.606, 3.065, 2.936], [7.834, 2.786, 7.89], [2.85, 2.163, 5.522], [6.398, 8.879, 4.043], [2.415, 8.546, 8.894], [7.918, 4.344, 3.183]]}}, "run_times": ["melt and quench on the learned potential PET-MAD-S 1.6 (with VASP's single points, to correct its pressure), 6 runs (97 to 104 atoms): 5,306 to 13,087 s each on 4 vCPUs (AMD EPYC, Intel Xeon).", "r²SCAN+rVV10 relaxation in VASP, 6 runs (97 to 104 atoms): 868 to 2,042 s each on 16 vCPUs (AMD EPYC, Intel Xeon).", "r²SCAN response to a field in VASP, 4 runs (97 to 104 atoms): 990 to 3,643 s each on 16 vCPUs (AMD EPYC, Intel Xeon).", "r²SCAN+rVV10 force constants in VASP, 4 runs (97 to 104 atoms): 815 to 1,814 s each on 16 vCPUs (AMD EPYC).", "r²SCAN+rVV10 elastic constants in VASP, 6 runs (97 to 104 atoms): 947 to 2,274 s each on 16 vCPUs (AMD EPYC, Intel Xeon).", "HSE06 levels in VASP, 4 runs (97 to 104 atoms): 180 to 545 s each on 16 vCPUs (AMD EPYC, Intel Xeon).", "r²SCAN optical spectrum in VASP, 4 runs (97 to 104 atoms): 545 to 1,532 s each on 16 vCPUs (AMD EPYC, Intel Xeon)."]}